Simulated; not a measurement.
{"formula": "KTbS2", "space_group": "R-3m", "property": "point defect", "of": {"defect": "Cl on S's site"}, "method": {"name": "HSE06 supercell at one k-point, with the atoms held where r²SCAN+rVV10 left them after a search in PBEsol, and corrected for its size", "program": "VASP 6.6.1, with our DFT code for the band gap and the permittivities, and pydefect 0.10.1 for the correction"}, "notes": ["Charges from +1 to −1 were calculated, in a supercell of 48 atoms whose images lie 11.1 Å apart. There, at one mean-value k-point, away from Γ, VASP relaxed ten defect structures with PBEsol, and then, with r²SCAN+rVV10, the best at each charge that the defect held. A relaxation stops, often at its first step in the second functional, once it is predicted to gain under 4 meV more in the first or 8 meV in the second, and that gain is counted. One that runs out of steps may have up to 50 meV left. The size correction (after Kumagai and Oba) uses a static permittivity of 7.0 to 13.4 by axis.", "Only the nearest neighbours are listed, so longer bonds may be left out.", "The remaining notes are on the crystal's structure and ground state.", "Tb is calculated as trivalent, with its 4f electrons held in the core, so their moment and levels are left out. Its PAW file is pslibrary's, regenerated with an added f projector that was set by agreement with VASP.", "The gap in r²SCAN+rVV10 is usually too narrow, but the 4f levels that are left out, above all Pr's and Tb's, can really lie inside a wide gap, and make the real one narrower still."], "caution": "Some of these results are doubtful; see the notes after them.", "structure": {"cell": {"a": 4.037, "c": 21.801}, "sites": [["K", "3a", 0, 0, 0], ["Tb", "3b", 0, 0, 0.5], ["S", "6c", 0, 0, 0.2351]], "relaxed_in": "r²SCAN+rVV10", "starting_structure": "a measured one from the Crystallography Open Database"}, "values": {"host_band_gap_eV": 3.2, "stable_charges": [1, 0], "transition_levels": [{"charges": "+1/0", "above_valence_band_eV": 3.13, "below_conduction_band_eV": 0.06, "kind": "shallow donor"}]}, "ground_state": {"method": "r²SCAN+rVV10", "program": "our DFT code", "energy_above_hull_meV_per_atom": 0, "magnetic_order_without_4f_moments": "none"}, "notes_on_the_results": {"notes": ["VASP then ran HSE06 on two of the defect's structures and on the perfect cell, with the atoms held. Those are the states that were stable in r²SCAN or might become so, and the hybrid hasn't tested any other charge. The valence-band top is the perfect cell's highest level, moved by r²SCAN's step from its k-point to the true top, and the gap of 3.2 eV is HSE06's by our DFT code. The 4f electrons of Tb are held in the core, so any band edge, level or trapping that they would bring is left out.", "As the Fermi level rises through the gap, the defect's charge goes from +1 to 0. (+1/0) is shallow: no deeper state of its electron was found, and a hydrogen-like model with a calculated band mass of 0.53 free-electron masses binds it by roughly 0.062 eV. No negative state was found to be stable in the gap.", "Counting from the valence-band top, the study from r²SCAN+rVV10's energies, in the same gap, has (+1/0) shallow, about 0.062 eV from the conduction-band bottom by a hydrogen-like model.", "At a charge of +1, it has 3 Tb at 2.92 Å and 3 K at 3.22 Å, where S had 3 Tb at 2.77 Å and 3 K at 3.17 Å.", "In HSE06 some of the charge is in a band at a charge of 0, so that state is left out.", "At a charge of −1 the extra electrons spread widely from each of the search's usual starting structures that settled in PBEsol, whose conduction band lies too low. So four distorted starting structures were relaxed again at a k-point where that band lies 0.37 eV higher. None gave a settled structure with those electrons localised in the gap. A DX centre isn't ruled out.", "These further numbers aren't settled. A state at a charge of 0 isn't counted, since some of the charge is in a band. If it is counted, then by HSE06's own states, at +1 and 0, (+1/0) lies 0.10 eV below the conduction-band bottom. The energy of so spread an electron depends on the cell. At its one k-point, the perfect crystal's lowest empty level lies 0.17 eV above the conduction-band bottom, and the electron gains up to 0.11 eV by exchange with itself.", "A shallow level's depth isn't the hybrid's own, since the model takes its mass and permittivity from the study in r²SCAN. HSE06 often makes so wide a gap too narrow, by a few tenths of an eV or, in the widest, by over 2 eV, so levels may lie further from one edge or both than is given, and one just inside the true gap may be missed."], "on_the_method": {"known_error": "Twenty donors' levels were 0.13 eV from measured ones on average, but the eight deeper than 0.1 eV were 0.3 off and the worst 1.2."}}, "run_times": {"this_property": ["Our DFT code, r²SCAN single point, 2 runs (4 atoms): 6 s (108 k-points) and 8 s (400 k-points) on 4 vCPUs (AMD EPYC).", "Our DFT code, r²SCAN single point with band energies, 3 runs (4 atoms): from 5 s (108 k-points, bands at 8 k-points) to 7 s (196 k-points, bands at 4 k-points) on 4 vCPUs (AMD EPYC), summing to 19 s.", "Our DFT code, HSE06 single point (4 atoms, 108 k-points): 12 s on 16 vCPUs (AMD EPYC).", "Our DFT code, r²SCAN DFPT Γ-point phonons, permittivity and Born charges with their ground state (4 atoms, 108 k-points, 256-point k-mesh for the field's response in a reduced basis, 400-point k-mesh for the sum of the electric susceptibility): 2.7 min on 4 vCPUs (AMD EPYC).", "pydefect, finite-size charge corrections, 10 runs: 2 to 3 s each on 4 vCPUs, summing to 25 s.", "Its runs, timed or not, include those on the perfect crystal, and the semilocal search for the defect's structures."]}}